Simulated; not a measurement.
{"formula": "P3N3Cl3F3", "space_group": "Cmc2_1", "property": "electric field gradients and quadrupole couplings", "method": {"name": "r²SCAN+rVV10", "program": "dft", "known_error": "In our tests on 74 crystals, 83 quadrupole couplings of various elements lay typically 10% from the measured ones, and within 25% four times in five, though small ones can be far off."}, "notes": ["The gradients are for atoms at rest. Vzz is the tensor's principal value of largest size. A coupling is the size of eQVzz/h, for the isotope's tabulated quadrupole moment Q (Stone, IAEA, INDC(NDS)-0833, 2021). A site's number counts its element's sites in the structure's order.", "The remaining notes are on the crystal's structure and ground state.", "In a crystal of molecules, the gap in r²SCAN+rVV10 was typically 35 to 45% narrower than by G₀W₀ in our tests."], "caution": "Some of these results are doubtful; see the notes after them.", "structure": {"cell": {"a": 12.408, "b": 9.254, "c": 7.467}, "sites": [["P", "4a", 0, 0.1639, 0], ["P", "8b", 0.1109, 0.3087, 0.2621], ["N", "4a", 0, 0.3639, 0.3408], ["N", "8b", 0.1089, 0.1999, 0.0991], ["Cl", "4a", 0, 0.2442, 0.7529], ["Cl", "8b", 0.2079, 0.4738, 0.2092], ["F", "4a", 0, 0.0005, 0.9563], ["F", "8b", 0.1742, 0.2357, 0.4153]], "relaxed_in": "r²SCAN+rVV10", "starting_structure": "a measured one from the Crystallography Open Database"}, "values": {"sites": {"P1": {"Vzz_1e21_V_per_m2": 5.67, "asymmetry": 0.97}, "P2": {"Vzz_1e21_V_per_m2": 5.32, "asymmetry": 0.96}, "N1": {"Vzz_1e21_V_per_m2": 5.69, "asymmetry": 0.28, "isotope": "14N", "quadrupole_coupling_size_MHz": 2.81, "highest_NQR_line_MHz": 2.3}, "N2": {"Vzz_1e21_V_per_m2": 5.64, "asymmetry": 0.49, "isotope": "14N", "quadrupole_coupling_size_MHz": 2.79, "highest_NQR_line_MHz": 2.43}, "Cl1": {"Vzz_1e21_V_per_m2": 28.2, "asymmetry": 0.03, "Vzz_axis": "towards a neighbouring P", "isotope": "35Cl", "quadrupole_coupling_size_MHz": 55.6, "highest_NQR_line_MHz": 27.8}, "Cl2": {"Vzz_1e21_V_per_m2": 28.5, "asymmetry": 0.05, "Vzz_axis": "towards a neighbouring P", "isotope": "35Cl", "quadrupole_coupling_size_MHz": 56.4, "highest_NQR_line_MHz": 28.2}, "F1": {"Vzz_1e21_V_per_m2": 17.7, "asymmetry": 0.01}, "F2": {"Vzz_1e21_V_per_m2": 17.4, "asymmetry": 0.01}}}, "ground_state": {"method": "r²SCAN+rVV10", "program": "dft", "energy_above_hull_meV_per_atom": 24, "magnetic_order": "none"}, "notes_on_the_results": {"notes": ["By Löwdin's projections, Cl1's p orbital along the axis of Vzz holds 1.43 electrons, and the two across it 1.92 each on average; Cl2's p orbital along the axis of Vzz holds 1.42 electrons, and the two across it 1.92 each on average. These counts move charge from anions to cations, so they compare only between sites with like neighbours, and to about 0.03 electron. In our tests such counts followed large changes of a gradient, but not always those of about 10%.", "Where the asymmetry is near 1, Vzz's sign and axis say little.", "The remaining notes are on the crystal's structure and ground state.", "Its volume ends 9% smaller than in the measured structure from which it began. The calculation leaves out thermal and zero-point expansion."]}, "run_times": {"this_property": ["r²SCAN+rVV10 single point with electric field gradients (24 atoms, 105 k-points): 15 s on 16 vCPUs (AMD EPYC).", "r²SCAN+rVV10 single point (24 atoms, 105 k-points): 20 s on 16 vCPUs (AMD EPYC).", "Together these used 9.3 vCPU-minutes."]}}